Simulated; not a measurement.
{"formula": "SrIn2SnCl6", "space_group": "R3", "property": "refractive index and optical absorption", "method": {"name": "r²SCAN+rVV10 by independent particles, moved to HSE06's gap, without excitons, local fields, phonons or spin–orbit coupling", "program": "dft", "known_error": "In our tests on 54 crystals with direct gaps over 1.2 eV, it missed the refractive index measured below the gap by 3% on average, while Abbe numbers were about a quarter too high, and absorption near the edge was often only half the measured."}, "notes": ["The onsets share the error of HSE06's gap. In our tests on 31 oxides and halides of Zn, Cd, Ga, In, Ge, Sn or Sb, HSE06's gap was nearly always narrower than the measured one, by 0.55 eV on average.", "Coordinates of k are in the reciprocal axes of the conventional cell.", "The remaining notes are on the crystal's structure and ground state.", "The gap of a halide in r²SCAN+rVV10 is typically 25 to 35% too narrow, by our tests."], "caution": "The crystal's structure or ground state is in some doubt; see the notes after the results.", "structure": {"cell": {"a": 7.995, "c": 15.797}, "sites": [["Sr", "3a", 0, 0, 0], ["In", "3a", 0, 0, 0.2579], ["In", "3a", 0, 0, 0.7559], ["Sn", "3a", 0, 0, 0.5014], ["Cl", "9b", 0.06, 0.4196, 0.7929], ["Cl", "9b", 0.0574, 0.6211, 0.2834]], "relaxed_in": "r²SCAN+rVV10", "starting_structure": "a calculated one from the Alexandria database"}, "values": {"refractive_index_at_long_wavelengths": 2.08, "electronic_permittivity": 4.31, "refractive_index_at_589_nm": 2.18, "refractive_index_at_589_nm_by_polarisation": {"across c": 2.14, "along c": 2.26}, "birefringence_at_long_wavelengths": 0.073, "birefringence_at_589_nm": 0.121, "abbe_number": 14, "onset_of_direct_absorption_at_1_per_μm_eV": 3.45, "onset_above_band_gap_eV": 0.01, "onset_of_direct_absorption_at_10_per_μm_eV": 3.76, "direct_absorption_at_589_nm_per_μm": 0, "efficiency_of_an_ideal_solar_cell_0.5_μm_thick_by_direct_absorption_percent": 1.4}, "ground_state": {"method": "r²SCAN+rVV10", "program": "dft", "energy_above_hull_meV_per_atom": 88, "magnetic_order": "none"}, "notes_on_the_results": {"notes": ["Every transition is moved up by 0.48 eV, which makes the least direct gap 3.45 eV, as in HSE06. That is also its band gap.", "The transition across r²SCAN+rVV10's least direct gap, at the zone-boundary point k = (0, 0, 1.5), is allowed: its Kane energy 2|p|²/m is 1.78 eV, as a mean over polarisations (0.00 across c and 5.3 along c).", "Some polarisation reaches 1 per μm at 3.45 eV, and at 3.66 eV all of them do, a spread of 0.21 eV. By axis, it is first reached at 3.66 eV across c and 3.45 eV along c.", "Up to 10 eV, the mean ε₂, smoothed by 0.1 eV, has peaks of 3.8 at 4.3 eV, 6.8 at 5.8 eV and 5.6 at 7.1 eV.", "The remaining notes are on the crystal's structure and ground state.", "The crystal's relaxation moved far from the starting structure."]}, "run_times": {"this_property": ["HSE06 single point with band energies (10 atoms, 50 k-points, bands at 2 k-points): 26 s on 16 vCPUs (Intel Xeon).", "r²SCAN+rVV10 single point with independent-particle optics (10 atoms, 4×4×4 k-mesh, 103 bands, k·p interpolation between the k-points): 71 s on 4 vCPUs (Intel Xeon).", "r²SCAN+rVV10 single point with independent-particle optics (10 atoms, 4×4×4 k-mesh, 1 k-point for the optics, 28 empty bands): 47 s on 4 vCPUs (Intel Xeon).", "Together these used 15 vCPU-minutes."]}}